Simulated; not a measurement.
{"formula": "CdGe5Br12", "space_group": "C2/m", "property": "band gap", "method": {"name": "HSE06, without phonons or spin–orbit coupling, but for the values that name the coupling", "program": "dft", "known_error": "In our tests on 31 oxides and halides of Zn, Cd, Ga, In, Ge, Sn or Sb, HSE06's gap was nearly always narrower than the measured one, by 0.55 eV on average."}, "notes": ["Whether the gap is direct is left open, since the calculated cell is nearly 3 copies of a smaller one, whose bands it folds together."], "values": {"band_gap_eV": 3.04, "gap_type": null, "least_direct_gap_eV": null, "band_gap_with_spin_orbit_eV": 3.0}, "structure": {"cell": {"a": 6.911, "b": 11.971, "c": 12.858, "beta": 100.33}, "sites": [["Cd", "2a", 0, 0, 0], ["Ge", "2d", 0, 0.5, 0.5], ["Ge", "4g", 0, 0.3333, 0], ["Ge", "4h", 0, 0.1667, 0.5], ["Br", "4i", 0.1241, 0, 0.3726], ["Br", "4i", 0.288, 0, 0.8737], ["Br", "8j", 0.2072, 0.165, 0.1263], ["Br", "8j", 0.1241, 0.3333, 0.3725]], "relaxed_in": "r²SCAN+rVV10", "starting_structure": "a calculated one from the Alexandria database"}, "ground_state": {"method": "r²SCAN+rVV10", "program": "dft", "energy_above_hull_meV_per_atom": 15, "band_gap_eV": 2.53, "magnetic_order": "none"}, "notes_on_the_results": {"notes": ["The gap with spin–orbit coupling is HSE06's, less the 0.04 eV that the coupling takes from the gap in r²SCAN on this structure."]}, "run_times": {"this_property": ["HSE06 single point with band energies (18 atoms, 24 k-points, bands at 4 k-points): 38 s on 32 vCPUs (Intel Xeon).", "r²SCAN single point (18 atoms, 24 k-points): 12 s on 4 vCPUs (Intel Xeon).", "r²SCAN single point (18 atoms, 105 k-points): 16 s on 16 vCPUs (Intel Xeon).", "r²SCAN single point with band energies, 2 runs (18 atoms, 24 k-points): 14 s (bands at 47 k-points) and 17 s (bands at 55 k-points) on 16 vCPUs (Intel Xeon).", "r²SCAN+SOC single point with band energies (18 atoms, 24 k-points, with a search for the band edges over many further k-points): 32 s on 16 vCPUs (Intel Xeon).", "Together these used 42 vCPU-minutes.", "Of these, the runs added for a study of the band edges with spin–orbit coupling (methods run: r²SCAN, r²SCAN+SOC) used 22 vCPU-minutes.", "A calculation may also rest on runs that weren't added for it."]}}